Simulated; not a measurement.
{"formula": "Pt5Zn4Al", "space_group": "P4/mmm", "property": "optical response and colour of a metal", "method": {"name": "r²SCAN", "program": "dft", "known_error": "In our tests on 21 metals, its reflectance near 633 nm missed the measured one by 4 percentage points in the median, but by 19 to 28 in copper, TiN and AuAl₂, and in an earlier test by 38 in VN."}, "notes": ["The spectrum is that of independent particles, without local fields or spin–orbit coupling. The free electrons' damping isn't calculated, but taken as 0.1 eV. The transitions between bands are smeared by 0.1 eV, and their lifetimes, which would smooth peaks and dips, are left out.", "A reflectance is a flat surface's at normal incidence, and the colour is that of its mirror reflection in daylight. They and ε are means over polarisations. The film is free-standing and has that mean ε, and the sunlight is AM1.5G. The sphere is far smaller than the wavelength, and a value for a range is a mean over photon energy.", "The lowest plasmon is taken as the first energy at which ε₁ rises through zero with an ε₂ under 2, or under 5 if that zero is sharp. The strongest peak of energy loss can lie far higher. Over 8 eV ε₁ often grazes zero, so the plasmon can be many eV wide, and another zero could have counted. Its energy hasn't been tested against measurement."], "values": {"unscreened_plasma_energy_of_free_electrons_eV": 7.15, "least_unscreened_plasma_energy_over_polarisations_eV": 6.39, "polarisation_of_plasmon_and_onset": "along c", "lowest_plasmon_eV": 16.28, "interband_onset_eV": null, "reflectance_percent": {"450 nm": 46, "550 nm": 54, "633 nm": 59, "650 nm": 60}, "permittivity_at_633_nm": {"ε1": -5.7, "ε2": 13}, "interband_ε2": {"0.5 eV": 29, "0.75 eV": 16, "1 eV": 14, "1.25 eV": 17, "1.5 eV": 14, "2 eV": 12, "3 eV": 11, "5 eV": 6.6}, "plasmonic_quality_−ε1/ε2_at_633_nm": 0.44, "colour_CIELAB": {"L*": 79, "a*": 1, "b*": 7, "C*": 8}, "sunlight_absorbed_by_an_opaque_piece_percent": 35, "daylight_through_a_10_nm_film_percent": 34, "width_of_hyperbolic_range_eV": 0.0, "absorption_of_a_small_sphere_in_water_um2_per_um3": {"400 to 700 nm": 20, "700 to 1350 nm": 5.5}, "mean_interband_ε2_from_800_to_2500_nm": 17}, "structure": {"cell": {"a": 2.847, "c": 17.51}, "sites": [["Pt", "1a", 0, 0, 0], ["Pt", "2g", 0, 0, 0.1996], ["Pt", "2g", 0, 0, 0.4046], ["Zn", "2h", 0.5, 0.5, 0.0995], ["Zn", "2h", 0.5, 0.5, 0.298], ["Al", "1d", 0.5, 0.5, 0.5]], "relaxed_in": "r²SCAN", "starting_structure": "a calculated one from the Alexandria database"}, "ground_state": {"method": "r²SCAN", "program": "dft", "energy_above_hull_meV_per_atom": 8, "magnetic_order": "none"}, "notes_on_the_results": {"notes": ["The free electrons' plasma energy is 7.15 eV (6.4 across c and 8.5 along c). The plasmon is given for light polarised along c, where the crystal conducts best. That polarisation's ε₁ first rises through zero at 4.86 eV, but with an ε₂ of 5.2 that is too damped to count as a plasmon. The lowest zero that is sharp, or has little loss, is the plasmon at 16.28 eV.", "For light polarised along c, the ε₂ of the transitions between bands is already over 1 at 0.3 eV, the lowest energy that is looked at, so no onset is given. A clear window, in which it stays under 1 just above the plasmon, is looked for only where the plasmon lies under 5 eV.", "At 633 nm, by axis, ε is −1.4 + 15i across c and −14 + 9.3i along c. Depending on the polarisation, it reflects 51% across c and 77% along c, a contrast of 26 points.", "The absorption of a small sphere of it in water has no strong, clear peak between 0.5 and 5 eV, but rises to 58 μm² per μm³ by 5 eV. The sphere's plasmon needs ε₁ near −3.5 and a small ε₂.", "From 3.32 eV to 3.82 eV, ε₁ is negative for one polarisation and positive for another, and that is the widest of several such stretches. But to count as hyperbolic it has to be larger in size than ε₂ in both, and no such range is 0.05 eV wide. Within that stretch it comes nearest at 3.52 eV, where ε is 0.34 + 11i across c and −2.3 + 8.9i along c."]}, "run_times": {"this_property": ["r²SCAN single point with independent-particle optics (10 atoms, 484 k-points, 242-point k-mesh for the optics, 144 bands, k·p interpolation between the k-points): 2.0 min on 4 vCPUs (AMD EPYC)."]}}